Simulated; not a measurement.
{"property": "binding energies and charge levels of a defect pair", "host": "4H-SiC", "formula": "SiC", "space_group": "P6_3mc", "defect": "F on a site of C next to Ge on a site of Si", "symbol": "F_C–Ge_Si", "method": "The defects' values and the gaps are calculated by DFT, and not measured. The main ones are the hybrid HSE06's, with r²SCAN's beside them where those were obtained. The program is the DFT code, a plane-wave PAW code, at 420 eV, with one mean-value k-point in each supercell. In every functional the cell is held at r²SCAN's lattice, and the host's sites and the distances between them are r²SCAN's. At each charge r²SCAN relaxed many starts in the small cell (sites, bonds made or broken, spins and random moves), and the best of those in the main cell. HSE06 then relaxed the best few at the charges that might be stable, with further starts where a carrier might settle on one atom. In the main cell the lowest states' energies add r²SCAN's change from that k-point to a 2×2×2 mesh. Charged cells have Kumagai and Oba's correction (Phys. Rev. B 89, 195205), by our own code, with the static permittivity. Band edges are the perfect crystal's in the same functional, a hybrid's from a coarse mesh plus r²SCAN's change to a fine one, and they aren't shifted to the measured gap. As a check of the size, r²SCAN's lowest structures were relaxed again in the large cell. There is no spin–orbit coupling, dispersion term or vibrational energy. Each run's spin is collinear and fixed. Open shells with no net spin were tried only on dangling bonds in a covalent crystal, or where some moments had turned over by themselves. Holes on separate anions were mostly tried only with parallel spins, so their net spin is undecided.", "known_error": "Against 60 measured levels of pairs, most of them in Si and none a deep one in an oxide, this method's HSE06 missed by 0.09 eV on average and by at most 0.42, so close levels or spins may be in the wrong order, and 14 of the 60 came out metastable or at or beyond a band's edge. Against 18 measured binding energies HSE06 missed by 0.21 eV on average and by at most 0.74, nearly always binding too strongly. Other functionals' values weren't checked against measurements. Levels in wide-gap oxides and nitrides are probably less sure, since they move with the share of exact exchange. The large cell moved about 95% of r²SCAN's levels and bindings by 0.09 eV or less, though it tends to move a layered host's further. Searching 61 defects again, with three times the random moves, found a lower state in HSE06 for 5 of them, by 0.2 to 0.5 eV, and at 7 of 183 stable charges.", "definitions": "The two parts are nearest neighbours of their kinds of site, and an interstitial lies beside its partner or on an atom beside it. A binding energy is the separate parts' energy less the pair's, so it's positive where they attract. At a fixed charge the parts share it in the cheapest way that their counted states allow, which may leave a hole (h⁺) or an electron (e⁻) to the crystal. At a given Fermi level each has its own stable charge, and electrons come and go at that level. A neutral defect is the lowest of its neutral state and its charged ones with their carriers given to the crystal, at the band's edge or self-trapped. Each charge has the lowest sites, shape and spin that were found for it, so a level may join states on unlike sites. Levels are thermodynamic. Stable charges, structures and unlabelled values are HSE06's. A level at or just beyond an edge is of a localised state, and may lie inside the real gap, above all where HSE06's is too narrow. Another functional's values are for the same charges, from its own valence band, and may lie outside its own gap. They're left out where no such state was obtained in it, or its lowest isn't counted. A state isn't counted if a carrier has over 30% of its weight spread on the far half of the atoms, so shallow, hydrogen-like levels are missing, and such a donor or acceptor shows as charged across the gap. Nor is one in which the host breaks down at an extreme charge, by joining its anions with more holes than the parts bring or by further atoms leaving their sites, though most that have a milder charge's shape do count, as do most pairs with v_O at +2. Such states weren't searched in full. A state's energy is its cell's less the perfect cell's, with its electrons exchanged at the valence band's top and no reservoir for its atoms. Its nearest atoms are in Å from its middle. An atom's moment is the spin in its share of the cell, which can be a neighbour's dangling bond's. A small v is a vacancy.", "notes_with_values_in_HSE06_unless_they_name_another_method": [], "band_gap_eV": {"HSE06": 3.14, "r2SCAN": 2.6}, "binding_energies": {"at_fixed_charge": [{"reaction": "F_C(+3) + Ge_Si(0) → F_C–Ge_Si(+3)", "binding_eV": {"HSE06": 0.17, "r2SCAN": 0.18, "r2SCAN_in_the_large_cell": 0.18}}, {"reaction": "F_C(+1) + Ge_Si(0) → F_C–Ge_Si(+1)", "binding_eV": {"HSE06": 0.55, "r2SCAN": 0.58, "r2SCAN_in_the_large_cell": 0.57}}, {"reaction": "F_C(0) + Ge_Si(0) → F_C–Ge_Si(0)", "binding_eV": {"HSE06": 0.54, "r2SCAN": 0.57, "r2SCAN_in_the_large_cell": 0.58}}, {"reaction": "F_C(-1) + Ge_Si(0) → F_C–Ge_Si(-1)", "binding_eV": {"HSE06": 0.58, "r2SCAN": 0.61, "r2SCAN_in_the_large_cell": 0.58}}], "by_fermi_level_in_HSE06": [{"fermi_level": "the valence band's top", "reaction": "F_C(+3) + Ge_Si(0) → F_C–Ge_Si(+3)", "binding_eV": {"HSE06": 0.17}}, {"fermi_level": "mid-gap", "reaction": "F_C(+1) + Ge_Si(0) → F_C–Ge_Si(+1)", "binding_eV": {"HSE06": 0.55}}, {"fermi_level": "the conduction band's bottom", "reaction": "F_C(-1) + Ge_Si(0) → F_C–Ge_Si(-1)", "binding_eV": {"HSE06": 0.58}}], "between_neutral_defects_in_HSE06": {"binding_eV": {"HSE06": 0.54}, "with_their_carriers_in_the_crystal": []}, "further_apart_in_r2SCAN": {"charge": 3, "about": "Some pairings beyond nearest neighbours, on the nearest pair's kinds of site, each relaxed once at its spin, with no search. A negative energy means that it's bound more strongly.", "pairings": [{"sites_apart_Å": 3.61, "energy_above_the_nearest_pair_eV": {"r2SCAN": 0.22}}, {"sites_apart_Å": 3.62, "energy_above_the_nearest_pair_eV": {"r2SCAN": 0.21}}]}}, "stable_charges_in_HSE06": [3, 1, 0, -1], "charge_transition_levels": [{"transition": "(+3/+1)", "above_valence_band_eV": {"HSE06": 0.92, "r2SCAN": 0.51, "r2SCAN_in_the_large_cell": 0.52}, "below_conduction_band_in_HSE06_eV": 2.22}, {"transition": "(+1/0)", "above_valence_band_eV": {"HSE06": 2.87, "r2SCAN": 2.41, "r2SCAN_in_the_large_cell": 2.38}, "below_conduction_band_in_HSE06_eV": 0.27}, {"transition": "(0/-1)", "above_valence_band_eV": {"HSE06": 2.99, "r2SCAN": 2.55, "r2SCAN_in_the_large_cell": 2.55}, "below_conduction_band_in_HSE06_eV": 0.15}], "levels_of_metastable_charges_between": [{"transition": "(+3/+2)", "above_valence_band_eV": {"HSE06": 1.03, "r2SCAN": 0.58}, "below_conduction_band_in_HSE06_eV": 2.12}, {"transition": "(+2/+1)", "above_valence_band_eV": {"HSE06": 0.82, "r2SCAN": 0.45}, "below_conduction_band_in_HSE06_eV": 2.32}], "parts_alone": {"F_C": {"stable_charges_in_HSE06": [3, 1, 0, -1], "charge_transition_levels": [{"transition": "(+3/+1)", "above_valence_band_eV": {"HSE06": 1.11, "r2SCAN": 0.71, "r2SCAN_in_the_large_cell": 0.71}, "below_conduction_band_in_HSE06_eV": 2.03}, {"transition": "(+1/0)", "above_valence_band_eV": {"HSE06": 2.86, "r2SCAN": 2.4, "r2SCAN_in_the_large_cell": 2.4}, "below_conduction_band_in_HSE06_eV": 0.28}, {"transition": "(0/-1)", "above_valence_band_eV": {"HSE06": 3.02, "r2SCAN": 2.59, "r2SCAN_in_the_large_cell": 2.54}, "below_conduction_band_in_HSE06_eV": 0.12}], "levels_of_metastable_charges_between": [{"transition": "(+3/+2)", "above_valence_band_eV": {"HSE06": 1.21, "r2SCAN": 0.76, "r2SCAN_in_the_large_cell": 0.75}, "below_conduction_band_in_HSE06_eV": 1.93}, {"transition": "(+2/+1)", "above_valence_band_eV": {"HSE06": 1.01, "r2SCAN": 0.67, "r2SCAN_in_the_large_cell": 0.67}, "below_conduction_band_in_HSE06_eV": 2.13}]}, "Ge_Si": {"stable_charges_in_HSE06": [0], "charge_transition_levels": []}}, "states": [{"method": "HSE06, with r²SCAN's change to the finer mesh in its energy", "charge": 3, "stable_for_fermi_levels_eV": [0.0, 0.92], "net_spin_μB": 0, "structure": "One F lies on a 4-fold site of C, with 3 Si at 1.85 to 2.30 Å and 1 Ge at 2.37 Å. One Ge lies 0.33 Å from a 4-fold site of Si, with 3 C at 1.88 Å and 1 F at 2.37 Å. Those two atoms are 2.37 Å apart.", "energy_eV": {"HSE06": -4215.347}, "of_which_Kumagai_Oba_correction_eV": 1.57, "nearest_atoms": ["F 0.00 0.10 1.18", "Ge 0.00 -0.10 -1.18", "Si 0.00 1.87 1.75", "C 0.00 1.75 -1.50", "C 1.61 -1.03 -1.49", "C -1.61 -1.03 -1.49", "Si -1.83 -1.15 1.79", "Si 1.83 -1.15 1.79"], "next_state_found": {"method": "HSE06, with r²SCAN's change to the finer mesh in its energy", "higher_by_eV": {"HSE06": 0.1}, "net_spin_μB": 0, "structure": "One F lies on a 4-fold site of C, with 3 Si at 1.85 to 2.31 Å. One Ge lies 0.39 Å from a 4-fold site of Si, with 3 C at 1.88 Å and 1 F at 2.42 Å. Those two atoms are 2.42 Å apart."}}, {"method": "HSE06, with r²SCAN's change to the finer mesh in its energy", "charge": 2, "stable_for_fermi_levels_eV": null, "net_spin_μB": 1, "structure": "One F lies 0.54 Å from a 4-fold site of C, with 2 Si at 1.85 to 1.91 Å. One Ge lies on a 4-fold site of Si, with 3 C at 1.91 to 1.93 Å. Those two atoms are 2.52 Å apart. Its largest moments, in μB, are 0.30 on Ge, 0.15 on Si and 0.12 on F.", "energy_eV": {"HSE06": -4214.322}, "of_which_Kumagai_Oba_correction_eV": 0.735}, {"method": "HSE06, with r²SCAN's change to the finer mesh in its energy", "charge": 1, "stable_for_fermi_levels_eV": [0.92, 2.87], "net_spin_μB": 0, "structure": "One F lies 0.88 Å from a 4-fold site of C, with 2 Si at 1.79 Å. One Ge lies on a 4-fold site of Si, with 3 C at 1.94 to 2.04 Å. Those two atoms are 2.54 Å apart.", "energy_eV": {"HSE06": -4213.505}, "of_which_Kumagai_Oba_correction_eV": 0.209, "nearest_atoms": ["F -1.09 -0.20 -0.62", "Ge 1.09 0.20 0.62", "Si -0.53 -0.46 -2.31", "Si -2.23 0.52 0.56", "C 2.72 -0.57 -0.10", "C 1.11 0.37 2.56", "C 1.04 2.10 -0.10", "Si -0.32 -2.29 0.65", "C -2.05 -1.40 -2.68", "C -3.61 -0.49 -0.10", "C -0.47 1.32 -2.67", "C -2.03 2.21 -0.10"], "next_state_found": {"method": "HSE06, with r²SCAN's change to the finer mesh in its energy", "higher_by_eV": {"HSE06": 0.22}, "net_spin_μB": 0, "structure": "One F lies 0.90 Å from a 4-fold site of C, with 2 Si at 1.78 to 1.79 Å. One Ge lies on a 4-fold site of Si, with 3 C at 1.94 to 2.04 Å and 1 F at 2.52 Å. Those two atoms are 2.52 Å apart."}}, {"method": "HSE06, with r²SCAN's change to the finer mesh in its energy", "charge": 0, "stable_for_fermi_levels_eV": [2.87, 2.99], "net_spin_μB": 1, "structure": "One F lies 0.85 Å from a 4-fold site of C, with 1 Si at 1.64 Å. One Ge lies on a 4-fold site of Si, with 3 C at 1.95 to 2.06 Å and 1 F at 2.47 Å. Those two atoms are 2.47 Å apart. Its largest moments, in μB, are 0.36 on Si.", "energy_eV": {"HSE06": -4210.635}, "of_which_Kumagai_Oba_correction_eV": 0, "nearest_atoms": ["F 0.30 -0.98 -0.68", "Ge -0.30 0.98 0.68", "Si -0.07 -0.70 -2.26", "C -0.15 1.13 2.62", "C -1.77 2.05 -0.05", "C 1.37 1.93 -0.04", "Si 1.85 -1.80 0.76", "Si -1.72 -1.39 0.70", "C -0.13 -2.49 -2.66", "C 1.45 0.25 -2.65"], "next_state_found": {"method": "HSE06, with r²SCAN's change to the finer mesh in its energy", "higher_by_eV": {"HSE06": 0.03}, "net_spin_μB": 1, "structure": "One Ge lies on a 4-fold site of Si, with 3 C at 1.97 to 2.03 Å. One F lies 0.98 Å from a 4-fold site of C, with 2 Si at 1.73 to 1.77 Å. Those two atoms are 2.59 Å apart. Its largest moments, in μB, are 0.29 on Si and 0.18 on Ge."}}, {"method": "HSE06, with r²SCAN's change to the finer mesh in its energy", "charge": -1, "stable_for_fermi_levels_eV": [2.99, 3.14], "net_spin_μB": 0, "structure": "One F lies 0.78 Å from a 4-fold site of C, with 1 Si at 1.62 Å. One Ge lies on a 4-fold site of Si, with 3 C at 1.95 to 2.06 Å and 1 F at 2.49 Å. Those two atoms are 2.49 Å apart. Of the host's other atoms, these have drawn together: Si–Si from 3.08 to 2.50 Å, Si–Si from 3.08 to 2.51 Å and Si–Si from 3.08 to 2.52 Å.", "energy_eV": {"HSE06": -4207.649}, "of_which_Kumagai_Oba_correction_eV": 0.081, "nearest_atoms": ["F 0.77 0.87 -0.45", "Ge -0.77 -0.87 0.45", "Si 0.60 2.22 0.43", "C -0.97 -2.67 -0.25", "C -0.97 -0.77 2.41", "C -2.43 0.14 -0.22", "Si 1.99 -0.88 0.47", "Si 0.56 0.16 -2.81", "C 2.16 2.93 -0.21", "C 0.57 2.01 -2.77"], "next_state_found": {"method": "HSE06, with r²SCAN's change to the finer mesh in its energy", "higher_by_eV": {"HSE06": 0.03}, "net_spin_μB": 0, "structure": "One Ge lies on a 4-fold site of Si, with 3 C at 1.96 to 2.04 Å and 1 F at 2.54 Å. One F lies 0.94 Å from a 4-fold site of C, with 2 Si at 1.60 to 1.96 Å. Those two atoms are 2.54 Å apart."}}, {"method": "HSE06, with r²SCAN's change to the finer mesh in its energy", "charge": -2, "stable_for_fermi_levels_eV": null, "net_spin_μB": 1, "structure": "One Ge lies on a 4-fold site of Si, with 3 C at 1.97 to 2.04 Å and 1 F at 2.56 Å. One F lies 0.97 Å from a 4-fold site of C, with 2 Si at 1.65 to 1.99 Å. Those two atoms are 2.56 Å apart. Of the host's other atoms, these have drawn together: Si–Si from 3.08 to 2.54 Å. Its largest moments, in μB, are 0.24 on Si.", "energy_eV": {"HSE06": -4204.123}, "of_which_Kumagai_Oba_correction_eV": 0.516}, {"method": "HSE06, with r²SCAN's change to the finer mesh in its energy", "charge": -3, "stable_for_fermi_levels_eV": null, "net_spin_μB": 0, "structure": "One Ge lies on a 4-fold site of Si, with 3 C at 1.98 to 2.03 Å. One F lies between the sites, with 2 Si at 1.73 to 1.87 Å. A 4-fold site of C is empty, 1.85 Å from the Ge and 1.05 Å from the F. Those two atoms are 2.60 Å apart. Of the host's other atoms, these have drawn together: Si–Si from 3.08 to 2.53 Å, Si–Si from 3.08 to 2.52 Å, Si–Si from 3.08 to 2.55 Å and Si–Si from 3.08 to 2.53 Å.", "energy_eV": {"HSE06": -4200.261}, "of_which_Kumagai_Oba_correction_eV": 1.198}], "search": {"charges_tried": [-3, -2, -1, 0, 1, 2, 3, 4, 5], "r2SCAN_relaxations_in_the_small_cell": 410, "r2SCAN_relaxations_in_the_main_cell": 61, "HSE06_relaxations": 33}, "host_crystal": {"lattice": "relaxed in r²SCAN", "primitive_cell_Å": ["3.0775 0.0000 0.0000", "-1.5388 2.6652 0.0000", "0.0000 0.0000 10.0765"], "atoms_Å": ["Si 0.0000 0.0000 10.0762", "Si 0.0000 0.0000 5.0380", "Si 0.0000 1.7768 2.5194", "Si 1.5388 0.8884 7.5577", "C 0.0000 0.0000 1.8885", "C 0.0000 0.0000 6.9268", "C 0.0000 1.7768 4.4143", "C 1.5388 0.8884 9.4526"], "static_permittivity_in_r2SCAN_xx_yy_zz": [9.7, 9.7, 10.4], "supercells": {"small": {"atoms": 96, "nearest_image_Å": 10.7}, "main": {"atoms": 160, "nearest_image_Å": 12.3, "matrix": [[0, 4, 0], [2, -1, -1], [-5, -2, 0]], "k_point": [0.188, 0.145, 0.25]}, "large": {"atoms": 320, "nearest_image_Å": 15.9}}}, "run_times": ["search of many r²SCAN relaxations, four at a time, in the small cell, 13 runs (96 atoms): 492 to 973 s each on 16 vCPUs (AMD EPYC).", "r²SCAN relaxation, in the main cell, 64 runs: 28 to 176 s each on 8 vCPUs (AMD EPYC, Intel Xeon).", "HSE06 band edges, in the primitive cell (8 atoms): 8 s on 32 vCPUs (AMD EPYC).", "r²SCAN band edges, in the primitive cell, 2 runs (8 atoms): 6 to 10 s each on 32 vCPUs (AMD EPYC).", "HSE06 relaxation, in the main cell, 34 runs: 5 to 10 s each on one H100.", "r²SCAN single point, in the main cell on 2×2×2 k-points, 47 runs: 25 to 144 s each on 16 vCPUs (AMD EPYC, Intel Xeon).", "r²SCAN single point, in the main cell, 21 runs: 19 to 56 s each on 8 vCPUs (AMD EPYC).", "r²SCAN relaxation, in the large cell: 31 s on 32 vCPUs (AMD EPYC).", "r²SCAN relaxation, in the large cell, 4 runs: 4 to 7 s each on one H100."]}